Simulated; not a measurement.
{"formula": "NaCd2MoF8", "space_group": "Cmmm", "property": "refractive index and optical absorption", "method": {"name": "r²SCAN+U by independent particles, moved to HSE06's gap, without excitons, local fields, phonons or spin–orbit coupling", "program": "dft", "known_error": "We have no test on magnets, and in our tests on 54 other crystals with direct gaps over 1.2 eV, it missed the refractive index measured below the gap by 3% on average."}, "notes": ["In a magnet one shift for all transitions is crude, and those within an ion's own shell, which colour many such crystals, are missing.", "The onsets share the error of HSE06's gap. In our one test on a magnet of a 4d or 5d metal HSE06's gap was about 2 eV wider than the measured one, and in 44 magnetic insulators of 3d metals it missed by 0.7 eV on average.", "The remaining notes are on the crystal's structure and ground state.", "The gap in r²SCAN+U may be too narrow, but a U on Mo or W can also open a gap in a crystal that is really a metal.", "r²SCAN+U can choose the wrong magnetic order, or give one to a crystal that really has none."], "caution": "Some of these results are doubtful; see the notes after them.", "structure": {"cell": {"a": 7.086, "b": 7.143, "c": 6.967}, "sites": [["Na", "2a", 0, 0, 0], ["Cd", "4l", 0, 0.5, 0.2439], ["Mo", "2d", 0, 0, 0.5], ["F", "4g", 0.3062, 0, 0], ["F", "4h", 0.2954, 0, 0.5], ["F", "8n", 0, 0.1903, 0.2776]], "relaxed_in": "r²SCAN+U (U = 2.7 eV on Mo)", "starting_structure": "a calculated one from the Alexandria database"}, "values": {"refractive_index_at_long_wavelengths": 1.54, "electronic_permittivity": 2.37, "refractive_index_at_589_nm": 1.55, "refractive_index_at_589_nm_by_polarisation": {"along a": 1.54, "along b": 1.55, "along c": 1.57}, "birefringence_at_long_wavelengths": 0.037, "birefringence_at_589_nm": 0.038, "abbe_number": 51, "onset_of_direct_absorption_at_1_per_μm_eV": 5.58, "onset_above_band_gap_eV": 2.59, "onset_of_direct_absorption_at_10_per_μm_eV": 6.68, "direct_absorption_at_589_nm_per_μm": 0, "efficiency_of_an_ideal_solar_cell_0.5_μm_thick_by_direct_absorption_percent": 0.2}, "ground_state": {"method": "r²SCAN+U", "program": "dft", "energy_above_hull_meV_per_atom": 28, "magnetic_order": "ferromagnetic", "kind_of_order_is_decided_in_this_method": false}, "notes_on_the_results": {"notes": ["Every transition is moved up by 0.14 eV, which makes the least direct gap 2.99 eV, as in HSE06. That is also its band gap, to within 0.02 eV.", "The transition across r²SCAN+U's least direct gap, at Γ, is forbidden or nearly so: its Kane energy 2|p|²/m is under 0.01 eV. No transition at that point up to 3.0 eV higher has a mean Kane energy of 1 eV.", "Direct absorption that is under 1 per μm, but can still matter in a thick piece, begins at the least direct gap of 2.99 eV.", "Some polarisation reaches 1 per μm at 4.09 eV, but from 4.56 to 5.40 eV none does, and only at 5.89 eV do they all. By axis, it is first reached at 5.40 eV along a, 4.09 eV along b and 5.89 eV along c. In between, the strongest absorption falls back to 0.39 per μm, at 4.78 eV.", "Up to 10 eV, the mean ε₂, smoothed by 0.1 eV, has a peak of 2.1 at 9.0 eV.", "Sunlight (AM1.5G) offers 2.0 mA/cm² above the band gap of 2.98 eV, of which a film 500 nm thick on a mirror, with no reflection at its front, absorbs 0.1. With only the radiative loss of a perfect absorber with that gap, a film's efficiency would be 0.2%.", "A weaker band lies below the main absorption, and the onset at 1 per μm may be either's.", "The remaining notes are on the crystal's structure and ground state.", "The crystal's relaxation began in space group P2/m with 12 atoms in the primitive cell, and ended within 0.03 Å of the higher symmetry of space group Cmmm.", "The magnetic order is undecided, since the lowest states are too close to rank with confidence.", "The gap depends on the order: in r²SCAN+U and on the same k-points, another state, with opposed spins and no net moment, has a gap that is 0.07 eV wider."]}, "run_times": {"this_property": ["HSE06 single point with band energies (12 atoms, 45 k-points, bands at 8 k-points, spin-polarised): 21 s on 16 vCPUs (AMD EPYC).", "PBEsol+U single point (12 atoms, 16 k-points, spin-polarised): 9 s on 4 vCPUs (Intel Xeon).", "HSE06 single point (12 atoms, 45 k-points, spin-polarised): 15 s on 16 vCPUs (AMD EPYC).", "r²SCAN+U single point with independent-particle optics (12 atoms, 240 k-points, 120-point k-mesh for the optics, 104 bands, k·p interpolation between the k-points, spin-polarised): 29 s on 16 vCPUs (AMD EPYC).", "r²SCAN+U single point with independent-particle optics (12 atoms, 240 k-points, 1 k-point for the optics, 25 empty bands, spin-polarised): 51 s on 16 vCPUs (Intel Xeon).", "Together these used 32 vCPU-minutes."]}}